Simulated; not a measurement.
{"material": "amorphous Ti₀.₆Nb₀.₄O₂.₂ on GaN", "family": "amorphous insulators on GaN and silicon carbide", "design": {"channel": "GaN", "host": "Ti", "guest": "Nb", "share": 0.4, "nitrogen": 0}, "what": "one cell of amorphous Ti₀.₆Nb₀.₄O₂.₂", "formula": "Nb12Ti18O66", "method": "Quenched from the melt with the learned potential PET-MAD, which also gave the vibrations, and relaxed with its cell in r²SCAN (our DFT code). The gap with vibrations is from one snapshot, so its difference from the gap at rest is noisy. A gap is at Γ. It passes over one filled level for every 20 anions, and up to as many empty ones that are spread over fewer than ten atoms. The optical permittivity is from r²SCAN in VASP.", "check_against_measurements": {"summary": "Barriers for holes were compared with 18 photoemission values from three groups, mostly of simple oxides on GaN. A change of insulator within one group's values was 0.63 eV off, against 1.03 eV for predicting no change, but among the metal oxides alone it was hardly better than predicting no change. Barriers for electrons failed the same check (1.6 eV off, no better than no change), and oxynitrides, the interface's own dipole and the other properties are unchecked.", "properties": {"barrier for holes": {"bar": "missed, with an error in a change of 0.63 eV, where 0.5 was allowed and predicting no change gives 1.03", "least_change_taken_as_resolved": "0.65 eV"}}, "failed": {"barrier for electrons": "an error in a change of 1.63 eV, against a bar of 0.50 and 1.60 for predicting no change"}}, "known_limit": "Against 12 measured cases on GaN and SiC, ten of this method's conduction edges were within about 0.8 eV, as often high as low. MgO's was about 3 eV too low, and that of an oxide of Al and Ti 1.5 eV too high. So a change in the barrier for electrons between insulators was no better than predicting none.", "caveats": ["By our own rule, a cell is partly crystallised if its cations' strongest Bragg peak is over half a perfect crystal's. Glassy ones have 0.15 to 0.4 of it, and some lie between.", "The hybrid's gaps of these glasses can miss those of real films by about 2 eV either way. Silica's is 9.9 eV against a measured 8.9 (Afanas'ev and Stesmans, 2000), and MgO's barriers on GaN are 2.3 eV for holes and 0.1 for electrons, against a measured 1.2 and 2.8 (Supardan and colleagues, 2019)."], "quench_ps": 14.7, "partly_crystallised": false, "density_g_cm3": 3.332, "optical_permittivity_zz": 4.195, "gap_ev": {"r2scan": 3.292, "hse06": 4.43, "dielectric_dependent_pbe0": 5.085, "dielectric_dependent_pbe0_with_vibrations": 4.872}, "cations": {"Nb": {"anions_around": 5.75, "median_bond_angstrom": 1.96}, "Ti": {"anions_around": 5.111, "median_bond_angstrom": 1.881}}, "largest_force_left_ev_angstrom": 0.044, "structure_from_learned_potential": {"lattice_angstrom": [[11.439, 0.0, 0.0], [0.0, 11.439, 0.0], [0.0, 0.0, 11.439]], "sites_fractional": [["O", 0.6868, 0.109, 0.4111], ["O", 0.8115, 0.8467, 0.4739], ["Nb", 0.5373, 0.0384, 0.3905], ["Nb", 0.1829, 0.3854, 0.6209], ["O", 0.3174, 0.5836, 0.281], ["O", 0.2264, 0.6913, 0.0918], ["O", 0.8255, 0.7421, 0.2478], ["O", 0.3291, 0.1047, 0.6389], ["Ti", 0.3978, 0.0913, 0.1087], ["Nb", 0.79, 0.3587, 0.7404], ["O", 0.5786, 0.3336, 0.6313], ["Ti", 0.7826, 0.7031, 0.5335], ["O", 0.6757, 0.3606, 0.438], ["Nb", 0.5984, 0.6858, 0.7828], ["O", 0.3814, 0.9558, 0.4324], ["O", 0.5285, 0.178, 0.0421], ["Ti", 0.0991, 0.6703, 0.0045], ["O", 0.6093, 0.905, 0.3139], ["O", 0.9204, 0.7057, 0.6213], ["O", 0.6067, 0.1161, 0.6974], ["Ti", 0.9501, 0.278, 0.293], ["O", 0.5799, 0.011, 0.8776], ["O", 0.7965, 0.2309, 0.6223], ["Ti", 0.7165, 0.8602, 0.2112], ["Ti", 0.3192, 0.5825, 0.4342], ["O", 0.132, 0.2301, 0.5958], ["Nb", 0.6375, 0.9527, 0.7115], ["O", 0.076, 0.2714, 0.9745], ["O", 0.9483, 0.2233, 0.4426], ["O", 0.8617, 0.9576, 0.2611], ["O", 0.4874, 0.8363, 0.719], ["O", 0.1601, 0.4261, 0.7802], ["Nb", 0.5997, 0.4803, 0.5359], ["Ti", 0.4428, 0.2215, 0.659], ["Ti", 0.2063, 0.6984, 0.2488], ["O", 0.3852, 0.72, 0.5181], ["O", 0.0104, 0.0521, 0.6263], ["Ti", 0.2332, 0.9501, 0.3118], ["O", 0.819, 0.5478, 0.1118], ["O", 0.0234, 0.8733, 0.4903], ["Ti", 0.9605, 0.1992, 0.598], ["Ti", 0.6587, 0.2276, 0.5174], ["Nb", 0.9401, 0.8412, 0.3445], ["Ti", 0.9103, 0.5863, 0.2513], ["O", 0.4638, 0.5013, 0.4607], ["O", 0.9614, 0.2994, 0.7385], ["O", 0.9394, 0.7225, 0.978], ["O", 0.3082, 0.8172, 0.2769], ["O", 0.0929, 0.8578, 0.2768], ["O", 0.6728, 0.3211, 0.8465], ["O", 0.6868, 0.6005, 0.459], ["O", 0.93, 0.6576, 0.4066], ["O", 0.1802, 0.049, 0.4366], ["O", 0.763, 0.4842, 0.6505], ["Ti", 0.0459, 0.6236, 0.5319], ["Nb", 0.4022, 0.865, 0.5754], ["O", 0.3392, 0.3391, 0.65], ["O", 0.6273, 0.7722, 0.1085], ["Ti", 0.0398, 0.3809, 0.8733], ["O", 0.8409, 0.2057, 0.1973], ["O", 0.6784, 0.8379, 0.8501], ["O", 0.04, 0.5248, 0.9664], ["O", 0.1761, 0.734, 0.8813], ["O", 0.0362, 0.4729, 0.5674], ["O", 0.5437, 0.5703, 0.6855], ["O", 0.7202, 0.9652, 0.0834], ["O", 0.7948, 0.9657, 0.6761], ["O", 0.2436, 0.4539, 0.4855], ["O", 0.1621, 0.658, 0.4169], ["O", 0.9298, 0.4334, 0.2934], ["O", 0.0212, 0.8618, 0.7478], ["O", 0.0867, 0.2409, 0.2186], ["O", 0.0418, 0.637, 0.1898], ["O", 0.2404, 0.0406, 0.1859], ["O", 0.463, 0.1005, 0.2585], ["Nb", 0.8416, 0.0861, 0.0849], ["Ti", 0.9305, 0.8896, 0.6209], ["O", 0.4426, 0.9494, 0.0488], ["O", 0.4994, 0.1737, 0.4998], ["O", 0.0024, 0.0619, 0.0597], ["Ti", 0.1571, 0.7871, 0.737], ["O", 0.2453, 0.8986, 0.6435], ["Ti", 0.1859, 0.0611, 0.5866], ["Nb", 0.5682, 0.8594, 0.9839], ["O", 0.1543, 0.6612, 0.6483], ["Nb", 0.8561, 0.5842, 0.9629], ["O", 0.7157, 0.6092, 0.8767], ["O", 0.4973, 0.7276, 0.9142], ["O", 0.4526, 0.2243, 0.8222], ["O", 0.6854, 0.7545, 0.6516], ["Nb", 0.5893, 0.1794, 0.8941], ["O", 0.8757, 0.4371, 0.8717], ["O", 0.2856, 0.1798, 0.0357], ["O", 0.7772, 0.1501, 0.9567], ["Ti", 0.1336, 0.165, 0.0878], ["O", 0.5606, 0.9436, 0.552]]}, "structure_after_r2scan": {"lattice_angstrom": [[11.216, 0.119, -0.193], [0.119, 11.635, -0.164], [-0.193, -0.164, 11.588]], "sites_fractional": [["O", 0.6904, 0.1014, 0.411], ["O", 0.8081, 0.855, 0.4757], ["Nb", 0.5373, 0.0357, 0.3919], ["Nb", 0.1907, 0.3864, 0.616], ["O", 0.313, 0.5794, 0.2803], ["O", 0.1966, 0.6914, 0.0955], ["O", 0.8186, 0.7392, 0.2509], ["O", 0.3326, 0.1143, 0.632], ["Ti", 0.3935, 0.0897, 0.1121], ["Nb", 0.7779, 0.346, 0.7422], ["O", 0.6001, 0.3306, 0.6392], ["Ti", 0.7847, 0.7144, 0.5345], ["O", 0.6794, 0.3562, 0.4385], ["Nb", 0.6012, 0.6902, 0.7785], ["O", 0.3789, 0.9562, 0.4268], ["O", 0.5207, 0.172, 0.0448], ["Ti", 0.1128, 0.6775, 0.9689], ["O", 0.6028, 0.9016, 0.3126], ["O", 0.9229, 0.7211, 0.627], ["O", 0.6028, 0.1135, 0.7075], ["Ti", 0.9373, 0.2786, 0.2938], ["O", 0.5688, 0.0087, 0.8772], ["O", 0.7961, 0.2165, 0.6227], ["Ti", 0.707, 0.8539, 0.2076], ["Ti", 0.3248, 0.5761, 0.4322], ["O", 0.1332, 0.2364, 0.5861], ["Nb", 0.6361, 0.9523, 0.7166], ["O", 0.0674, 0.2718, 0.9744], ["O", 0.9405, 0.2275, 0.4411], ["O", 0.8552, 0.9515, 0.2591], ["O", 0.4851, 0.8407, 0.7125], ["O", 0.1624, 0.4124, 0.7756], ["Nb", 0.6135, 0.4783, 0.5403], ["Ti", 0.4502, 0.2212, 0.6616], ["Ti", 0.1987, 0.6935, 0.2553], ["O", 0.3938, 0.7178, 0.5086], ["O", 0.0168, 0.0577, 0.6212], ["Ti", 0.2293, 0.9465, 0.306], ["O", 0.8279, 0.5538, 0.1034], ["O", 0.0254, 0.8732, 0.4932], ["Ti", 0.9612, 0.2022, 0.5945], ["Ti", 0.6639, 0.2251, 0.5109], ["Nb", 0.9346, 0.8388, 0.3494], ["Ti", 0.9001, 0.5816, 0.2602], ["O", 0.4726, 0.4977, 0.4636], ["O", 0.9573, 0.2961, 0.7362], ["O", 0.9521, 0.722, 0.9712], ["O", 0.3037, 0.8111, 0.2737], ["O", 0.086, 0.8524, 0.2812], ["O", 0.6737, 0.3089, 0.8584], ["O", 0.6982, 0.5947, 0.4699], ["O", 0.9255, 0.6653, 0.4159], ["O", 0.173, 0.0499, 0.4271], ["O", 0.7697, 0.4748, 0.6604], ["Ti", 0.0526, 0.6363, 0.536], ["Nb", 0.4072, 0.863, 0.5634], ["O", 0.352, 0.3464, 0.645], ["O", 0.6161, 0.7686, 0.1034], ["Ti", 0.0394, 0.377, 0.8682], ["O", 0.8261, 0.1977, 0.2041], ["O", 0.6789, 0.8405, 0.851], ["O", 0.0497, 0.5291, 0.9454], ["O", 0.2107, 0.7533, 0.8768], ["O", 0.0469, 0.4897, 0.5726], ["O", 0.5505, 0.5709, 0.6833], ["O", 0.7096, 0.9551, 0.082], ["O", 0.7969, 0.9635, 0.6853], ["O", 0.2464, 0.4539, 0.4814], ["O", 0.1681, 0.6623, 0.4242], ["O", 0.9044, 0.4292, 0.2993], ["O", 0.0368, 0.8747, 0.7491], ["O", 0.0772, 0.2477, 0.2202], ["O", 0.0404, 0.6143, 0.2256], ["O", 0.2351, 0.0347, 0.1846], ["O", 0.462, 0.0996, 0.2619], ["Nb", 0.8342, 0.0754, 0.0959], ["Ti", 0.9366, 0.8971, 0.6239], ["O", 0.436, 0.95, 0.0447], ["O", 0.5041, 0.1751, 0.5006], ["O", 0.9969, 0.0611, 0.0658], ["Ti", 0.1787, 0.8065, 0.7355], ["O", 0.2519, 0.9086, 0.6292], ["Ti", 0.1888, 0.0655, 0.5751], ["Nb", 0.5644, 0.862, 0.9808], ["O", 0.163, 0.6786, 0.6541], ["Nb", 0.8666, 0.5819, 0.9583], ["O", 0.7255, 0.6171, 0.8703], ["O", 0.4954, 0.732, 0.9015], ["O", 0.4473, 0.2273, 0.8228], ["O", 0.6819, 0.7596, 0.6493], ["Nb", 0.5839, 0.1749, 0.9007], ["O", 0.8722, 0.429, 0.8756], ["O", 0.2769, 0.1798, 0.0459], ["O", 0.767, 0.1349, 0.9681], ["Ti", 0.122, 0.1701, 0.0904], ["O", 0.5622, 0.9456, 0.5516]]}, "run_times": ["r²SCAN and HSE06 on the channel's crystal in our DFT code (4 atoms): 11 s on 16 vCPUs (Intel Xeon).", "melt, quench and vibrations of the glass with PET-MAD, 6 runs (96 atoms): 1,550 to 1,651 s each on 4 vCPUs (AMD EPYC).", "r²SCAN relaxation of the glass in our DFT code, 6 runs (96 atoms): 234 to 542 s each on 16 vCPUs (AMD EPYC).", "levels of the glass in our DFT code, once with HSE06 and twice with dielectric-dependent PBE0, 6 runs (96 atoms): 279 to 1,022 s each on 16 vCPUs (AMD EPYC, Intel Xeon).", "melt and quench of the insulator on the channel with PET-MAD, 10 runs (289 atoms): 921 to 1,795 s each on 16 vCPUs (AMD EPYC).", "r²SCAN relaxation of the stack in our DFT code, 10 runs (379 atoms): 476 to 1,915 s each on 16 vCPUs (AMD EPYC, Intel Xeon)."]}